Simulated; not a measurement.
{"formula": "Nb2V4Sn3C3", "space_group": "C2/c", "property": "magnetic ground state among collinear orders", "method": {"name": "r²SCAN", "program": "dft", "known_error": "On metals of V to Ni other than oxides and halides in our tests, it told rightly whether a magnet has a net moment or is an antiferromagnet in 82 of 96, made strong magnets' net moments 14% too large on average, and gave moments to 13 of 22 that have no magnetic order. Its competing phases and elements may have used any of our builds. Put on one zero, their energies agreed within 0.13 meV per atom in nine of ten, but about one magnetic run in fifty ended in another state."}, "notes": ["The moments are spins alone, and a site's is that within a sphere whose radius is about 0.4 of its atom's shortest bond.", "A label such as V1 counts that element's sites, in the structure's order.", "The values with spin–orbit coupling rest on a further run, with no atom moved and the spins started along c. All the others leave it out.", "r²SCAN puts grey tin, the reference for Sn, about 0.1 eV per atom too far below white tin, the metal (against the real difference in Mehl et al., arXiv:2010.07168). So a metal's formation energy can be about 0.1 eV too high for each Sn atom, as our fit to measured intermetallics also finds, with a wide scatter. That changes its energy above the hull only where elemental Sn is a competing phase.", "Plain r²SCAN's moments in the antiferromagnetic metals that we tested were about right where the measured ones are large, but 1 to 2 μB too high where those are about 2 μB or less. Plain r²SCAN also gives moments, small or large, to many metals that have no magnetic order."], "caution": "Some of these results are doubtful; see the notes after them.", "values": {"magnetic_order": "antiferromagnetic", "kind_of_order_is_decided_in_this_method": true, "net_moment_μB_per_formula_unit": 0.0, "site_moments_μB": {"V1": [0.73, -0.73], "V2": [0.74, -0.74]}, "with_spin_orbit": {"sizes_of_spin_moments_μB": {"V": 0.74}}, "without_it_on_the_same_k_points": {"sizes_of_spin_moments_μB": {"V": 0.74}}, "list_of_orders": [{"order": "the ground state's order (spins opposed in all of the V2–V2 pairs at 2.71 Å, all of the V1–V1 pairs at 2.71 Å and all of the V1–V2 pairs at 2.71 Å)", "energy_meV_per_magnetic_atom": -9.3}, {"order": "spins opposed in all of the V2–V2 pairs at 2.71 Å, none of the V1–V1 pairs at 2.71 Å and none of the V1–V2 pairs at 2.71 Å (0.4 μB on V)", "energy_meV_per_magnetic_atom": -3.9}, {"order": "parallel spins (0.3 μB on only half of the V)", "energy_meV_per_magnetic_atom": -0.1}, {"order": "parallel spins (0.2 μB on V)", "energy_meV_per_magnetic_atom": 0}]}, "structure": {"cell": {"a": 9.481, "b": 5.468, "c": 13.666, "beta": 103.36}, "sites": [["Nb", "8f", 0.0545, 0.0829, 0.9148], ["V", "8f", 0.1088, 0.4165, 0.0766], ["V", "8f", 0.2246, 0.4165, 0.4235], ["Sn", "4e", 0, 0.5624, 0.25], ["Sn", "8f", 0.1772, 0.0936, 0.2502], ["C", "4c", 0.25, 0.25, 0], ["C", "8f", 0.0854, 0.2568, 0.5]], "relaxed_in": "r²SCAN", "starting_structure": "a calculated one from the Open Quantum Materials Database"}, "ground_state": {"method": "r²SCAN", "program": "dft", "energy_above_hull_meV_per_atom": 45}, "notes_on_the_results": {"notes": ["By their coarse meshes of k-points, the list's energies can be several meV off.", "Spins are opposed in all of the V2–V2 pairs at 2.73 Å and in all of the V1–V1 pairs at 2.73 Å. The spins form (001) layers 2.0 to 4.6 Å apart, two up and two down.", "This is the lowest state found from 54 collinear starts. The list's distances and energies, per V, are from rougher runs with fewer k-points, on the structure relaxed from parallel spins. With the two compared states relaxed and with the full k-points, this state lies 14.8 meV per V below the state that is the list's zero. The list leaves out further states, from +0.4 up."]}}